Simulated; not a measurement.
{"formula": "Ta3NbC2As2", "space_group": "P3m1", "property": "relaxed structure and formation energy", "method": {"name": "r²SCAN", "program": "dft", "known_error": "On compounds other than oxides and halides in our tests, it missed measured formation enthalpies by 0.06 eV per atom and volumes by 1.6% on average. Its competing phases and elements may have used any of our builds. Put on one zero, their energies agreed within 0.13 meV per atom in nine of ten, but about one magnetic run in fifty ended in another state."}, "notes": ["A learned potential took the relaxation's first steps, and DFT finished it. No distortion of lower symmetry was looked for, except any that an order of spins or orbitals brings, so the crystal may be unstable against one.", "The values with spin–orbit coupling rest on a further run, with no atom moved. All the others leave it out.", "The hull is built from a list of measured and predicted phases of these elements, in the same method. Most of those were relaxed by a learned potential and then loosely by DFT, which in a few left the potential's cell as it was.", "In our tests the cohesive energies of 22 transition metals missed by 0.4 eV per atom on average, and a compound carries its elements' errors in proportion.", "The states at the Fermi level are averaged over about 0.1 eV.", "A label such as Ta1 counts that element's sites, in the structure's order.", "The formation energy is relative to bcc Ta, bcc Nb, graphite and black As (not its usual form).", "Our list of phases has no other structure of this formula, so none was compared."], "values": {"formation_energy_eV_per_atom": -0.692, "energy_above_hull_meV_per_atom": 14, "cohesive_energy_eV_per_atom": 7.1, "band_gap_eV": 0.0, "states_at_fermi_level_per_eV_per_atom": 0.3, "unenhanced_sommerfeld_coefficient_mJ_per_K2_per_mol_of_atoms": 0.71, "density_g_per_cm3": 11.8, "volume_Å3_per_atom": 14.24, "magnetic_order": "none", "formation_energy_with_spin_orbit_eV_per_atom": -0.687, "band_gap_with_spin_orbit_eV": 0.0, "states_at_fermi_level_with_spin_orbit_per_eV_per_atom": 0.3, "dimensions_of_bonding": 3, "is_polar": true, "nearest_neighbours_Å": {"Ta–C": 2.21, "Nb–C": 2.24, "Ta–As": 2.66}, "neighbours": {"Ta1": "3 C at 2.21 Å, 3 As at 2.67 Å, 3 Nb at 2.94 Å and 7 Ta (6 at 3.34 and 1 at 3.68 Å) [TaC₃As₃ octahedron, angles 77 to 98°]", "Ta2": "3 C at 2.22 Å, 3 As at 2.66 Å and 10 Ta (3 at 2.94, 6 at 3.34 and 1 at 3.68 Å) [TaC₃As₃ octahedron, angles 78 to 97°]", "Ta3": "3 C at 2.22 Å, 3 As at 2.66 Å and 9 Ta (3 at 2.94 and 6 at 3.34 Å) [TaC₃As₃ octahedron, angles 78 to 97°]", "Nb": "3 C at 2.24 Å, 3 As at 2.68 Å, 3 Ta at 2.94 Å and 6 Nb at 3.34 Å [NbC₃As₃ octahedron, angles 77 to 96°]", "C1": "6 Ta at 2.22 Å", "C2": "3 Ta at 2.21 Å and 3 Nb at 2.24 Å", "As1": "3 Ta at 2.66 Å and 3 Nb at 2.68 Å", "As2": "6 Ta (3 at 2.66 and 3 at 2.67 Å)"}, "lowest_mixture_of_other_formulas": [{"formula": "Ta6C5", "space_group": "P3_112", "share_of_atoms": 0.458, "formation_energy_eV_per_atom": -0.718, "structure_is_by_analogy": true}, {"formula": "NbAs", "space_group": "I4_1md", "share_of_atoms": 0.25, "formation_energy_eV_per_atom": -0.792, "structure_is_from": "the Materials Project"}, {"formula": "Ta2CAs", "space_group": "P6_3/mmc", "share_of_atoms": 0.167, "formation_energy_eV_per_atom": -0.667, "structure_is_by_analogy": true}, {"formula": "TaAs2", "space_group": "C2/m", "share_of_atoms": 0.125, "formation_energy_eV_per_atom": -0.537, "structure_is_from": "the Materials Project"}], "energy_above_that_mixture_meV_per_atom": 14}, "structure": {"cell": {"a": 3.337, "c": 11.816}, "sites": [["Ta", "1a", 0, 0, 0], ["Ta", "1a", 0, 0, 0.3117], ["Ta", "1b", "1/3", "2/3", 0.4996], ["Nb", "1b", "1/3", "2/3", 0.8119], ["C", "1c", "2/3", "1/3", 0.4056], ["C", "1c", "2/3", "1/3", 0.9085], ["As", "1a", 0, 0, 0.6547], ["As", "1b", "1/3", "2/3", 0.1561]], "relaxed_in": "r²SCAN", "before_relaxation": {"source": "a calculated one from the Open Quantum Materials Database", "space_group": "P3m1", "cell": {"a": 3.338, "c": 11.966}, "sites": [["Ta", "1a", 0, 0, 0], ["Ta", "1a", 0, 0, 0.312], ["Ta", "1b", "1/3", "2/3", 0.4997], ["Nb", "1b", "1/3", "2/3", 0.8115], ["C", "1c", "2/3", "1/3", 0.4059], ["C", "1c", "2/3", "1/3", 0.9084], ["As", "1a", 0, 0, 0.6548], ["As", "1b", "1/3", "2/3", 0.1561]]}}, "notes_on_the_results": {"notes": ["Through its 3 C and 3 As, Ta1 shares a face with 1 Ta, edges with 6 Ta and 3 Nb, and corners with 6 Ta (Ta–As–Ta 138°) and 3 Nb. Through its 3 C and 3 As, Ta2 shares a face with 1 Ta, edges with 9 Ta, and corners with 9 Ta (Ta–C/As–Ta 138 to 180°). Through its 3 C and 3 As, Ta3 shares a face with 1 Nb, edges with 9 Ta, and corners with 3 Ta (Ta–C–Ta 180°) and 6 Nb. Through its 3 C and 3 As, Nb shares a face with 1 Ta, edges with 3 Ta and 6 Nb, and corners with 9 Ta.", "No lower state came from starting with parallel or opposed spins."]}, "run_times": {"relaxation_and_ground_state": ["The learned potential PET-MAD, first guess at the structure, which DFT may not use (8 atoms): 9 s on 4 vCPUs (AMD EPYC).", "r²SCAN single point, 8 runs (8 atoms): from 9 s (324 k-points, light settings) to 23 s (972 k-points) on 4 vCPUs (AMD EPYC), summing to 1.8 min.", "r²SCAN single point, 3 runs (16 atoms, spin-polarised, light settings): from 11 s (216 k-points) to 26 s (288 k-points) on 16 vCPUs (AMD EPYC), summing to 52 s.", "r²SCAN relaxation (8 atoms, 450 k-points, 5 steps): 11 s on 16 vCPUs (AMD EPYC).", "r²SCAN single point with band energies (8 atoms, 576 k-points, bands at 230 k-points): 10 s on 16 vCPUs (AMD EPYC).", "r²SCAN single point with density of states (8 atoms, 225 k-points, 1,800-point k-mesh for the density of states): 28 s on 4 vCPUs (AMD EPYC).", "r²SCAN+SOC single point with density of states (8 atoms, 225 k-points, 1,800-point k-mesh for the density of states): 24 s on 16 vCPUs (AMD EPYC).", "Together these used 35 vCPU-minutes."]}}